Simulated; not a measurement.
{"formula": "Tl2Fe2USe4", "space_group": "C2/m", "property": "band gap", "method": {"name": "HSE06, without phonons or spin–orbit coupling", "program": "dft", "known_error": "In our tests HSE06 and r²SCAN disagreed on which magnets are half-metals, as on Co₂MnSi and Co₂FeSi, and we have no test of one spin's gap against measurement."}, "notes": ["HSE06 exaggerates a metal's splitting of the spins, and can make a half-metal of one that really has no such gap, or no moments.", "The calculation keeps the crystal's symmetry, so it could miss a gap that needs orbitals or charges to order, or atoms to pair.", "The remaining notes are on the crystal's structure and ground state.", "A partly filled 5f shell has several states in r²SCAN, and a calculation can end in one that is up to 0.1 eV per atom above the lowest, with another gap and another ranking of the magnetic orders. In our tests, r²SCAN's volumes for metals with moments on uranium ran from 4% too small to 7% too large.", "DFT can miss strong correlation in the 5f bands of uranium, so the real states at the Fermi level may be quite different.", "r²SCAN can give a metal moments that are too large, or that the real one lacks, and can choose the wrong order.", "r²SCAN puts the magnetic metals Cr, Fe and Co too low in energy beside many of their compounds, so this crystal's energy above the hull may be too high."], "caution": "The crystal's structure or ground state is in some doubt; see the notes after the results.", "values": {"band_gap_eV": 0.0, "gap_of_one_spin_eV": 1.95}, "structure": {"cell": {"a": 14.925, "b": 3.953, "c": 8.247, "beta": 108.9}, "sites": [["Tl", "4i", 0.1365, 0, 0.5697], ["Fe", "4i", 0.3077, 0, 0.0192], ["U", "2a", 0, 0, 0], ["Se", "4i", 0.2008, 0, 0.1889], ["Se", "4i", 0.4692, 0, 0.2304]], "relaxed_in": "r²SCAN", "starting_structure": "a calculated one from the Alexandria database"}, "ground_state": {"method": "r²SCAN", "program": "dft", "energy_above_hull_meV_per_atom": 66, "band_gap_eV": 0.0, "band_gap_with_spin_orbit_eV": 0.0, "magnetic_order": "ferrimagnetic", "kind_of_order_is_decided_in_this_method": false}, "notes_on_the_results": {"notes": ["It is a half-metal in HSE06: the majority spin has a gap of 1.95 eV, with the Fermi level about 1.4 eV above the gap's lower edge.", "In r²SCAN it is a half-metal too.", "The remaining notes are on the crystal's structure and ground state.", "The ground state's moments on uranium are the spins alone, without the orbital moments that spin–orbit coupling brings. The real moments on uranium, and their order, may be quite different, and in many such metals they vanish.", "The magnetic order is undecided, since the lowest states are too close to rank with confidence."]}, "run_times": {"this_property": ["HSE06 single point with band energies, 3 runs (9 atoms, 80 k-points, bands at 12 k-points, spin-polarised): 13 to 20 min each on 16 vCPUs, summing to 47 min.", "PBEsol+U single point, 3 runs (9 atoms, 15 k-points, spin-polarised): 23 s to 2.9 min each on 4 vCPUs (Intel Xeon), summing to 3.9 min.", "PBEsol+U search for the lowest filling of the orbitals (9 atoms, 15 k-points, spin-polarised, light settings): 2.8 min on 4 vCPUs (Intel Xeon).", "HSE06 single point with band energies, with its SCF unconverged, 2 runs (9 atoms, 80 k-points, bands at 12 k-points, spin-polarised): 2.8 to 5.0 min each on 16 vCPUs.", "Together these used 15 vCPU-hours."]}}